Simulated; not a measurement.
{"formula": "Ca2P6O17", "space_group": "P2_1", "property": "spin–orbit splittings at the band edges", "method": {"name": "r²SCAN with spin–orbit coupling", "program": "dft", "known_error": "In our tests on 11 semiconductors with no atom heavier than tellurium, r²SCAN's split-off energies were typically 5% under the measured ones (in Carrier and Wei, arXiv:cond-mat/0403409), while its gaps are usually too narrow, and its spin splittings have had only one test against measurement (Sakano et al., arXiv:1205.3005)."}, "notes": ["The bands, and so the gap, were made self-consistent with spin–orbit coupling, with no atom moved.", "Coordinates of k are in the reciprocal axes of the conventional cell.", "The remaining notes are on the crystal's structure and ground state.", "The gap in r²SCAN is typically 20 to 30% too narrow, by our tests."], "values": {"r²SCAN_gap_without_the_coupling_eV": 6.25, "r²SCAN_gap_with_the_coupling_eV": 6.25, "valence_top_at": "zone-boundary point k = (0, 0, 0.5)", "conduction_bottom_at": "Γ", "valence_spin_splitting_meV": 0, "conduction_spin_splitting_meV": 0, "conduction_spin_splitting_coefficient_α_eV_Å": "under 0.05"}, "structure": {"cell": {"a": 5.774, "b": 18.264, "c": 7.661, "beta": 111.13}, "sites": [["Ca", "2a", 0.0931, 0, 0.1097], ["Ca", "2a", 0.0951, 0.6457, 0.6044], ["P", "2a", 0.2741, 0.4062, 0.3307], ["P", "2a", 0.2811, 0.2407, 0.8286], ["P", "2a", 0.3115, 0.394, 0.7265], ["P", "2a", 0.3165, 0.2518, 0.2244], ["P", "2a", 0.4742, 0.0436, 0.5629], ["P", "2a", 0.4918, 0.603, 0.0466], ["O", "2a", 0.069, 0.4384, 0.1757], ["O", "2a", 0.0736, 0.2116, 0.6703], ["O", "2a", 0.1013, 0.4097, 0.7867], ["O", "2a", 0.1106, 0.2314, 0.2851], ["O", "2a", 0.1962, 0.3855, 0.5001], ["O", "2a", 0.2023, 0.2598, 0.9981], ["O", "2a", 0.2263, 0.0587, 0.4152], ["O", "2a", 0.2363, 0.585, 0.9145], ["O", "2a", 0.2907, 0.0897, 1.0075], ["O", "2a", 0.2962, 0.5708, 0.4575], ["O", "2a", 0.3942, 0.3365, 0.281], ["O", "2a", 0.4081, 0.3109, 0.7859], ["O", "2a", 0.4479, 0.7111, 0.7187], ["O", "2a", 0.465, 0.9405, 0.2174], ["O", "2a", 0.4556, 0.0651, 0.7575], ["O", "2a", 0.4854, 0.6889, 0.0998], ["O", "2a", 0.4878, 0.9554, 0.5898]], "relaxed_in": "r²SCAN", "starting_structure": "a calculated one from the Materials Project"}, "ground_state": {"method": "r²SCAN", "program": "dft", "energy_above_hull_meV_per_atom": 3, "magnetic_order": "none"}, "notes_on_the_results": {"notes": ["Without the coupling, neither edge is a threefold level that lies clear of the other bands, so no split-off energy is given.", "Spins at the valence edge: the band's two branches lie within 1 meV of each other. At the zone-boundary point k = (0, 0, 0.5) the level is fourfold, or nearly, so no one linear coefficient describes it.", "Spins at the conduction edge: the band's two branches lie within 1 meV of each other. Near Γ they have no splitting that is linear in k, or one with a coefficient under 0.05 eV Å."]}, "run_times": {"this_property": ["r²SCAN+SOC single point with band energies (50 atoms, 12 k-points, with a search for the band edges over many further k-points): 5.8 min on 16 vCPUs (AMD EPYC)."]}}